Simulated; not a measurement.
{"formula": "Sr2CuAu4Ge3", "space_group": "P-4m2", "property": "orbital make-up of the electronic states", "method": {"name": "r²SCAN, with Löwdin's projections of the states", "program": "our DFT code", "known_error": "In our tests on 61 crystals, our DFT code and VASP agreed within 0.05 eV on a centre and 1 point on a share nine times in ten, but another choice of orbitals often changes a share by 10 to 60% of itself, and typically moves a centre by 0.1 eV, or by 0.3 for an early metal's d and 0.7 for a metal's p."}, "notes": ["Our DFT code projects the states on free atoms' orbitals, made orthogonal by Löwdin's method, and our own script averages over energy, so counts and shares are approximate.", "A shell's centre is the mean energy of the middle 80% of its filled states, over all its element's atoms, and its marks are the means around their 10% and 90% points. Its count includes its share of the bonds, so a formally empty shell has one too.", "Energies are from the Fermi level, and states are counted down to −12 eV, or −17 for Ge 4s and Ge 4p. A shell may have gaps between its marks, so its centre is a mean and needn't be a level. Weight in a distant band can pull a mark far out, and the centre too.", "Densities of states are of both spins, and are converged to about 5%, except beside narrow peaks and in dips. Those at the Fermi level are averaged over about 0.1 eV, so beside a steep edge they take in its tail.", "The rest of the states lies in shells that aren't named, such as most elements' outer s, or in no orbital, as between the atoms. Most metals' empty p shells aren't projected on, so their neighbours' counts and shares take in part of that weight.", "The empty d shell of Sr is projected on for the shares, and not for the counts.", "The d shell of Sr is wide enough to take in part of the neighbours' states, so its weight at the Fermi level can be too high.", "These states are calculated without spin–orbit coupling, which would split Au 5d."], "structure": {"cell": {"a": 4.502, "c": 10.364}, "sites": [["Sr", "2g", 0, 0.5, 0.2474], ["Cu", "1a", 0, 0, 0], ["Au", "1c", 0.5, 0.5, 0.5], ["Au", "1d", 0, 0, 0.5], ["Au", "2g", 0, 0.5, 0.8791], ["Ge", "1b", 0.5, 0.5, 0], ["Ge", "2g", 0, 0.5, 0.6334]], "relaxed_in": "r²SCAN", "starting_structure": "a calculated one from the Alexandria database"}, "values": {"filled_shells": {"Cu 3d": {"electrons_per_atom": 9.8, "centre_eV": -2.42, "lower_mark_eV": -4.0, "upper_mark_eV": -1.8}, "Au 5d": {"electrons_per_atom": 9.6, "centre_eV": -5.11, "lower_mark_eV": -6.1, "upper_mark_eV": -3.4}, "Ge 4s": {"electrons_per_atom": 1.7, "centre_eV": -8.69, "lower_mark_eV": -10.4, "upper_mark_eV": -2.4}, "Ge 4p": {"electrons_per_atom": 3.4, "centre_eV": -3.18, "lower_mark_eV": -6.3, "upper_mark_eV": -0.5}}, "states_at_the_fermi_level_per_eV_per_atom": 0.34, "mean_states_per_eV_per_atom_in_ranges_from_the_fermi_level": {"−1.5 to 0 eV": 0.43, "−0.3 to 0 eV": 0.35, "0 to 0.3 eV": 0.34, "0 to 1.5 eV": 0.32}, "shares_at_the_fermi_level_percent": {"Ge 4p": 43, "Sr 4d": 20, "Au 5d": 14, "Ge 4s": 5, "Cu 3d": 2, "the rest": 16}, "states_at_the_fermi_level_per_eV_per_atom_of_its_element": {"Sr 4d": 0.34, "Cu 3d": 0.083, "Au 5d": 0.11, "Ge 4s": 0.051, "Ge 4p": 0.49}}, "ground_state": {"method": "r²SCAN", "program": "our DFT code", "energy_above_hull_meV_per_atom": 18, "magnetic_order": "none"}, "notes_on_the_results": {"notes": ["Within 1.5 eV of the Fermi level the density of states, per eV and atom and averaged over about 0.1 eV, is highest (0.55) at the lower end of that range. Within 1.5 eV of the Fermi level it is lowest (0.28) at +0.40 eV."]}, "run_times": {"this_property": ["Our DFT code, r²SCAN single point with density of states, 2 runs (10 atoms, 256 k-points, 1,575-point k-mesh for the density of states): 37 to 44 s each on 16 vCPUs (AMD EPYC).", "Of these, the runs added for the analysis of the shells (methods run: r²SCAN) used 12 vCPU-minutes.", "Of these, the runs added for the analysis of the Fermi level (methods run: r²SCAN) used 9.9 vCPU-minutes.", "A calculation may also rest on runs that weren't added for it."]}}